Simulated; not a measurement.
{"formula": "Sc9In3N2", "space_group": "P-3m1", "property": "Raman spectrum", "method": {"name": "harmonic modes at Γ, from force constants by displacements in r²SCAN", "program": "The DFT code, with our own scripts for the modes and their symmetries", "known_error": "In our tests on 8 metals, half of 23 measured Raman lines were met within 2.1%, but three were 13 to 15% off."}, "notes": ["Only a few kinds of bond are examined in naming a mode's motion, so it may also stretch others.", "The lines' areas aren't calculated.", "Scattering by magnons is left out.", "The k-points can move a metal's low modes far: in our tests a denser mesh raised one by half in one metal, and made a large imaginary one real in another."], "caution": "Some of these results are doubtful; see the notes after them.", "structure": {"cell": {"a": 6.338, "c": 7.782}, "sites": [["Sc", "3e", 0.5, 0, 0], ["Sc", "6i", 0.1697, 0.8303, 0.3294], ["In", "1a", 0, 0, 0], ["In", "2d", "1/3", "2/3", 0.6652], ["N", "2d", "1/3", "2/3", 0.162]], "relaxed_in": "r²SCAN", "starting_structure": "a calculated one from the Alexandria database"}, "values": {"lines_allowed_by_symmetry": 9, "strongest_line_cm-1": null, "strongest_line_percent_of_area": null, "strongest_line_efficiency_1e-9_per_cm_per_sr": null, "total_efficiency_1e-9_per_cm_per_sr": null, "lines": [{"frequency_cm-1": 101, "symmetry": "Eg", "kinetic_energy_and_motion": "In 70%, Sc 30%"}, {"frequency_cm-1": 119, "symmetry": "A1g", "kinetic_energy_and_motion": "In 98%"}, {"frequency_cm-1": 131, "symmetry": "Eg", "kinetic_energy_and_motion": "Sc 78%, In 22%"}, {"frequency_cm-1": 172, "symmetry": "Eg", "kinetic_energy_and_motion": "Sc 95%"}, {"frequency_cm-1": 202, "symmetry": "A1g", "kinetic_energy_and_motion": "Sc 98%"}, {"frequency_cm-1": 208, "symmetry": "Eg", "kinetic_energy_and_motion": "Sc 95%"}, {"frequency_cm-1": 265, "symmetry": "A1g", "kinetic_energy_and_motion": "Sc 97%"}, {"frequency_cm-1": 432, "symmetry": "A1g", "kinetic_energy_and_motion": "N 97%; stretches Sc–N"}, {"frequency_cm-1": 432, "symmetry": "Eg", "kinetic_energy_and_motion": "N 97%; stretches Sc–N"}], "optical_modes_by_where_symmetry_allows_them": {"Raman": "4A1g + 5Eg", "infrared": "6A2u + 8Eu", "neither Raman nor infrared": "2A1u + A2g"}}, "ground_state": {"method": "r²SCAN", "program": "dft", "energy_above_hull_meV_per_atom": 29, "magnetic_order": "ferromagnetic", "kind_of_order_is_decided_in_this_method": false}, "notes_on_the_results": {"notes": ["In r²SCAN the crystal has no gap, so any laser would be in resonance.", "A separate calculation of its harmonic spectrum, by frozen waves, found no imaginary mode at its own wavevectors.", "The remaining notes are on the crystal's structure and ground state.", "The magnetic order is undecided, since the lowest states are too close to rank with confidence. DFT often gives a metal weak moments that the real one lacks, so this one's may not be real."]}, "run_times": {"this_property": ["r²SCAN finite-difference Γ-point phonons with their ground state (14 atoms, 448 k-points, spin-polarised): 25 min on 16 vCPUs (Intel Xeon)."]}}